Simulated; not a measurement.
{"series": "Monolayers of α-In₂Se₃'s type, with S–Ga–X–In–S from the bottom", "what_changes": "the element X", "about": "These values are gathered from the members' own records, and the series may have further members that aren't given here. A pair of members is compared in the methods that have both. The methods disagree on it if two put it in opposite orders, each by more than any stated margin, and it's otherwise too close to tell if one is within that margin. Signs are counted likewise. A percentage is null where the mean size is within the margin. Agreement between methods doesn't show that they're right.", "quantities": [{"quantity": "the size of the polarisation, in pC/m", "methods_and_checks": ["Plane-wave PAW DFT in VASP, for free-standing layers with static nuclei, each in its method's own structure. Any values in HSE06 or the RPA are instead single points on the r²SCAN+rVV10 structures. Each layer's type of structure is assumed, and it may never have been made in that form. The cell is hexagonal, with 5 atoms. In the polar form the planes are stacked as AbBcA from the bottom, so that the lower metal is fourfold and the upper one sixfold, and reversal swaps those. The polar shift is the middle anion's height over the metals' mean. A metal counts as sixfold if its second distance to that anion is under 1.38 times its first, unless both metals' are over 1.3 times and they have slid over 0.3 of the lattice constant from the stacking AbCaB. The barrier is the top of the path over the polar form, with that form's lattice held. Polarisations, energies and gaps weren't checked against measurements. r²SCAN+rVV10's polar displacements are 21% off those measured in bulk crystals."], "members": [{"member": "GaInS₂Se (S–Ga–Se–In–S from the bottom)", "note": "In r²SCAN+rVV10 and r²SCAN another form lies lower. Its two polarities differ, and r²SCAN+rVV10's barrier back is 7 meV. In r²SCAN+rVV10 and r²SCAN its energies are single points with 18×18 k-points, which is finer than in most cases.", "r²SCAN+rVV10": 13.79, "r²SCAN": 13.54, "PBEsol": 12.4, "LDA": 12.71, "HSE06": 14.32}, {"member": "GaInS₃ (S–Ga–S–In–S from the bottom)", "note": "Its two polarities differ, and r²SCAN+rVV10's barrier back is 4 meV.", "r²SCAN+rVV10": 15.44, "r²SCAN": 15.14, "PBEsol": 14.02, "LDA": 14.4, "HSE06": 15.99}], "agreement": {"margin": 0.1, "all methods": {"on_each_member's_sign": {"agree": 2, "disagree": 0}, "on_each_pair's_order": {"agree": 1, "disagree": 0}}, "r²SCAN against r²SCAN+rVV10": {"on_each_member's_sign": {"agree": 2, "disagree": 0}, "on_each_pair's_order": {"agree": 1, "disagree": 0}, "mean_difference": -0.275, "mean_absolute_difference_as_percent_of_the_mean_size": 1.9, "mean_absolute_difference_in_changes_between_members_as_percent_of_their_mean_size": 3.0}, "PBEsol against r²SCAN+rVV10": {"on_each_member's_sign": {"agree": 2, "disagree": 0}, "on_each_pair's_order": {"agree": 1, "disagree": 0}, "mean_difference": -1.4, "mean_absolute_difference_as_percent_of_the_mean_size": 9.6, "mean_absolute_difference_in_changes_between_members_as_percent_of_their_mean_size": 1.8}, "LDA against r²SCAN+rVV10": {"on_each_member's_sign": {"agree": 2, "disagree": 0}, "on_each_pair's_order": {"agree": 1, "disagree": 0}, "mean_difference": -1.06, "mean_absolute_difference_as_percent_of_the_mean_size": 7.3, "mean_absolute_difference_in_changes_between_members_as_percent_of_their_mean_size": 2.4}, "HSE06 against r²SCAN+rVV10": {"on_each_member's_sign": {"agree": 2, "disagree": 0}, "on_each_pair's_order": {"agree": 1, "disagree": 0}, "mean_difference": 0.54, "mean_absolute_difference_as_percent_of_the_mean_size": 3.7, "mean_absolute_difference_in_changes_between_members_as_percent_of_their_mean_size": 1.2}}}, {"quantity": "the barrier to uniform reversal with the lattice held, in meV per cell", "methods_and_checks": ["Plane-wave PAW DFT in VASP, for free-standing layers with static nuclei, each in its method's own structure. Any values in HSE06 or the RPA are instead single points on the r²SCAN+rVV10 structures. Each layer's type of structure is assumed, and it may never have been made in that form. The cell is hexagonal, with 5 atoms. In the polar form the planes are stacked as AbBcA from the bottom, so that the lower metal is fourfold and the upper one sixfold, and reversal swaps those. The polar shift is the middle anion's height over the metals' mean. A metal counts as sixfold if its second distance to that anion is under 1.38 times its first, unless both metals' are over 1.3 times and they have slid over 0.3 of the lattice constant from the stacking AbCaB. The barrier is the top of the path over the polar form, with that form's lattice held. Polarisations, energies and gaps weren't checked against measurements. r²SCAN+rVV10's polar displacements are 21% off those measured in bulk crystals."], "members": [{"member": "GaInS₂Se (S–Ga–Se–In–S from the bottom)", "note": "In r²SCAN+rVV10 and r²SCAN another form lies lower. Its two polarities differ, and r²SCAN+rVV10's barrier back is 7 meV. In r²SCAN+rVV10 and r²SCAN its energies are single points with 18×18 k-points, which is finer than in most cases.", "r²SCAN+rVV10": 427.2, "r²SCAN": 438.63, "PBEsol": 323.1, "LDA": 326.21, "HSE06": 391.86}, {"member": "GaInS₃ (S–Ga–S–In–S from the bottom)", "note": "Its two polarities differ, and r²SCAN+rVV10's barrier back is 4 meV.", "r²SCAN+rVV10": 562.05, "r²SCAN": 572.73, "PBEsol": 453.16, "LDA": 454.83, "HSE06": 524.84}], "agreement": {"margin": 0.5, "all methods": {"on_each_member's_sign": {"agree": 2, "disagree": 0}, "on_each_pair's_order": {"agree": 1, "disagree": 0}}, "r²SCAN against r²SCAN+rVV10": {"on_each_member's_sign": {"agree": 2, "disagree": 0}, "on_each_pair's_order": {"agree": 1, "disagree": 0}, "mean_difference": 11.1, "mean_absolute_difference_as_percent_of_the_mean_size": 2.2, "mean_absolute_difference_in_changes_between_members_as_percent_of_their_mean_size": 0.6}, "PBEsol against r²SCAN+rVV10": {"on_each_member's_sign": {"agree": 2, "disagree": 0}, "on_each_pair's_order": {"agree": 1, "disagree": 0}, "mean_difference": -106.0, "mean_absolute_difference_as_percent_of_the_mean_size": 21.5, "mean_absolute_difference_in_changes_between_members_as_percent_of_their_mean_size": 3.6}, "LDA against r²SCAN+rVV10": {"on_each_member's_sign": {"agree": 2, "disagree": 0}, "on_each_pair's_order": {"agree": 1, "disagree": 0}, "mean_difference": -104.0, "mean_absolute_difference_as_percent_of_the_mean_size": 21.0, "mean_absolute_difference_in_changes_between_members_as_percent_of_their_mean_size": 4.6}, "HSE06 against r²SCAN+rVV10": {"on_each_member's_sign": {"agree": 2, "disagree": 0}, "on_each_pair's_order": {"agree": 1, "disagree": 0}, "mean_difference": -36.3, "mean_absolute_difference_as_percent_of_the_mean_size": 7.3, "mean_absolute_difference_in_changes_between_members_as_percent_of_their_mean_size": 1.4}}}, {"quantity": "the energy with sixfold metals and the middle anion centred (AbCaB) over the polar form's, on that form's lattice, in meV per cell", "methods_and_checks": ["Plane-wave PAW DFT in VASP, for free-standing layers with static nuclei, each in its method's own structure. Any values in HSE06 or the RPA are instead single points on the r²SCAN+rVV10 structures. Each layer's type of structure is assumed, and it may never have been made in that form. The cell is hexagonal, with 5 atoms. In the polar form the planes are stacked as AbBcA from the bottom, so that the lower metal is fourfold and the upper one sixfold, and reversal swaps those. The polar shift is the middle anion's height over the metals' mean. A metal counts as sixfold if its second distance to that anion is under 1.38 times its first, unless both metals' are over 1.3 times and they have slid over 0.3 of the lattice constant from the stacking AbCaB. The barrier is the top of the path over the polar form, with that form's lattice held. Polarisations, energies and gaps weren't checked against measurements. r²SCAN+rVV10's polar displacements are 21% off those measured in bulk crystals."], "members": [{"member": "GaInS₂Se (S–Ga–Se–In–S from the bottom)", "note": "In r²SCAN+rVV10 and r²SCAN another form lies lower. Its two polarities differ, and r²SCAN+rVV10's barrier back is 7 meV. In r²SCAN+rVV10 and r²SCAN its energies are single points with 18×18 k-points, which is finer than in most cases.", "r²SCAN+rVV10": 372.3, "r²SCAN": 428.61, "PBEsol": 255.08, "LDA": 239.34, "HSE06": 424.62}, {"member": "GaInS₃ (S–Ga–S–In–S from the bottom)", "note": "Its two polarities differ, and r²SCAN+rVV10's barrier back is 4 meV.", "r²SCAN+rVV10": 536.28, "r²SCAN": 595.87, "PBEsol": 425.03, "LDA": 404.34, "HSE06": 596.88}], "agreement": {"margin": 0.5, "all methods": {"on_each_member's_sign": {"agree": 2, "disagree": 0}, "on_each_pair's_order": {"agree": 1, "disagree": 0}}, "r²SCAN against r²SCAN+rVV10": {"on_each_member's_sign": {"agree": 2, "disagree": 0}, "on_each_pair's_order": {"agree": 1, "disagree": 0}, "mean_difference": 58.0, "mean_absolute_difference_as_percent_of_the_mean_size": 12.8, "mean_absolute_difference_in_changes_between_members_as_percent_of_their_mean_size": 2.0}, "PBEsol against r²SCAN+rVV10": {"on_each_member's_sign": {"agree": 2, "disagree": 0}, "on_each_pair's_order": {"agree": 1, "disagree": 0}, "mean_difference": -114.0, "mean_absolute_difference_as_percent_of_the_mean_size": 25.1, "mean_absolute_difference_in_changes_between_members_as_percent_of_their_mean_size": 3.6}, "LDA against r²SCAN+rVV10": {"on_each_member's_sign": {"agree": 2, "disagree": 0}, "on_each_pair's_order": {"agree": 1, "disagree": 0}, "mean_difference": -132.0, "mean_absolute_difference_as_percent_of_the_mean_size": 29.2, "mean_absolute_difference_in_changes_between_members_as_percent_of_their_mean_size": 0.6}, "HSE06 against r²SCAN+rVV10": {"on_each_member's_sign": {"agree": 2, "disagree": 0}, "on_each_pair's_order": {"agree": 1, "disagree": 0}, "mean_difference": 56.5, "mean_absolute_difference_as_percent_of_the_mean_size": 12.4, "mean_absolute_difference_in_changes_between_members_as_percent_of_their_mean_size": 5.0}}}, {"quantity": "the polar shift, in Å", "methods_and_checks": ["Plane-wave PAW DFT in VASP, for free-standing layers with static nuclei, each in its method's own structure. Any values in HSE06 or the RPA are instead single points on the r²SCAN+rVV10 structures. Each layer's type of structure is assumed, and it may never have been made in that form. The cell is hexagonal, with 5 atoms. In the polar form the planes are stacked as AbBcA from the bottom, so that the lower metal is fourfold and the upper one sixfold, and reversal swaps those. The polar shift is the middle anion's height over the metals' mean. A metal counts as sixfold if its second distance to that anion is under 1.38 times its first, unless both metals' are over 1.3 times and they have slid over 0.3 of the lattice constant from the stacking AbCaB. The barrier is the top of the path over the polar form, with that form's lattice held. Polarisations, energies and gaps weren't checked against measurements. r²SCAN+rVV10's polar displacements are 21% off those measured in bulk crystals."], "members": [{"member": "GaInS₂Se (S–Ga–Se–In–S from the bottom)", "note": "In r²SCAN+rVV10 and r²SCAN another form lies lower. Its two polarities differ, and r²SCAN+rVV10's barrier back is 7 meV. In r²SCAN+rVV10 and r²SCAN its energies are single points with 18×18 k-points, which is finer than in most cases.", "r²SCAN+rVV10": 0.274, "r²SCAN": 0.275, "PBEsol": 0.288, "LDA": 0.286}, {"member": "GaInS₃ (S–Ga–S–In–S from the bottom)", "note": "Its two polarities differ, and r²SCAN+rVV10's barrier back is 4 meV.", "r²SCAN+rVV10": 0.262, "r²SCAN": 0.263, "PBEsol": 0.275, "LDA": 0.274}], "agreement": {"margin": 0.01, "all methods": {"on_each_member's_sign": {"agree": 2, "disagree": 0}, "on_each_pair's_order": {"agree": 1, "disagree": 0}}, "r²SCAN against r²SCAN+rVV10": {"on_each_member's_sign": {"agree": 2, "disagree": 0}, "on_each_pair's_order": {"agree": 1, "disagree": 0}, "mean_difference": 0.001, "mean_absolute_difference_as_percent_of_the_mean_size": 0.4, "mean_absolute_difference_in_changes_between_members_as_percent_of_their_mean_size": 0.0}, "PBEsol against r²SCAN+rVV10": {"on_each_member's_sign": {"agree": 2, "disagree": 0}, "on_each_pair's_order": {"agree": 1, "disagree": 0}, "mean_difference": 0.0135, "mean_absolute_difference_as_percent_of_the_mean_size": 5.0, "mean_absolute_difference_in_changes_between_members_as_percent_of_their_mean_size": 8.3}, "LDA against r²SCAN+rVV10": {"on_each_member's_sign": {"agree": 2, "disagree": 0}, "on_each_pair's_order": {"agree": 1, "disagree": 0}, "mean_difference": 0.012, "mean_absolute_difference_as_percent_of_the_mean_size": 4.5, "mean_absolute_difference_in_changes_between_members_as_percent_of_their_mean_size": 0.0}}}, {"quantity": "the gap, in eV", "methods_and_checks": ["Plane-wave PAW DFT in VASP, for free-standing layers with static nuclei, each in its method's own structure. Any values in HSE06 or the RPA are instead single points on the r²SCAN+rVV10 structures. Each layer's type of structure is assumed, and it may never have been made in that form. The cell is hexagonal, with 5 atoms. In the polar form the planes are stacked as AbBcA from the bottom, so that the lower metal is fourfold and the upper one sixfold, and reversal swaps those. The polar shift is the middle anion's height over the metals' mean. A metal counts as sixfold if its second distance to that anion is under 1.38 times its first, unless both metals' are over 1.3 times and they have slid over 0.3 of the lattice constant from the stacking AbCaB. The barrier is the top of the path over the polar form, with that form's lattice held. Polarisations, energies and gaps weren't checked against measurements. r²SCAN+rVV10's polar displacements are 21% off those measured in bulk crystals."], "members": [{"member": "GaInS₂Se (S–Ga–Se–In–S from the bottom)", "note": "In r²SCAN+rVV10 and r²SCAN another form lies lower. Its two polarities differ, and r²SCAN+rVV10's barrier back is 7 meV. In r²SCAN+rVV10 and r²SCAN its energies are single points with 18×18 k-points, which is finer than in most cases.", "r²SCAN+rVV10": 0.85, "r²SCAN": 0.827, "PBEsol": 0.421, "PBEsol with spin–orbit coupling": 0.303, "LDA": 0.394, "HSE06": 1.301}, {"member": "GaInS₃ (S–Ga–S–In–S from the bottom)", "note": "Its two polarities differ, and r²SCAN+rVV10's barrier back is 4 meV.", "r²SCAN+rVV10": 1.35, "r²SCAN": 1.351, "PBEsol": 0.926, "PBEsol with spin–orbit coupling": 0.897, "LDA": 0.879, "HSE06": 1.849}], "agreement": {"margin": 0.02, "all methods": {"on_each_member's_sign": {"agree": 2, "disagree": 0}, "on_each_pair's_order": {"agree": 1, "disagree": 0}}, "r²SCAN against r²SCAN+rVV10": {"on_each_member's_sign": {"agree": 2, "disagree": 0}, "on_each_pair's_order": {"agree": 1, "disagree": 0}, "mean_difference": -0.011, "mean_absolute_difference_as_percent_of_the_mean_size": 1.1, "mean_absolute_difference_in_changes_between_members_as_percent_of_their_mean_size": 4.8}, "PBEsol against r²SCAN+rVV10": {"on_each_member's_sign": {"agree": 2, "disagree": 0}, "on_each_pair's_order": {"agree": 1, "disagree": 0}, "mean_difference": -0.426, "mean_absolute_difference_as_percent_of_the_mean_size": 38.8, "mean_absolute_difference_in_changes_between_members_as_percent_of_their_mean_size": 1.0}, "PBEsol with spin–orbit coupling against r²SCAN+rVV10": {"on_each_member's_sign": {"agree": 2, "disagree": 0}, "on_each_pair's_order": {"agree": 1, "disagree": 0}, "mean_difference": -0.5, "mean_absolute_difference_as_percent_of_the_mean_size": 45.5, "mean_absolute_difference_in_changes_between_members_as_percent_of_their_mean_size": 18.8}, "LDA against r²SCAN+rVV10": {"on_each_member's_sign": {"agree": 2, "disagree": 0}, "on_each_pair's_order": {"agree": 1, "disagree": 0}, "mean_difference": -0.464, "mean_absolute_difference_as_percent_of_the_mean_size": 42.1, "mean_absolute_difference_in_changes_between_members_as_percent_of_their_mean_size": 3.0}, "HSE06 against r²SCAN+rVV10": {"on_each_member's_sign": {"agree": 2, "disagree": 0}, "on_each_pair's_order": {"agree": 1, "disagree": 0}, "mean_difference": 0.475, "mean_absolute_difference_as_percent_of_the_mean_size": 43.2, "mean_absolute_difference_in_changes_between_members_as_percent_of_their_mean_size": 9.6}}}]}